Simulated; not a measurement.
{"formula": "CsVMo2O8", "space_group": "P-3m1", "property": "electric field gradients and quadrupole couplings", "method": {"name": "r²SCAN+U (U = 1 eV on V and 2.7 eV on Mo)", "program": "dft", "known_error": "In our tests on 74 crystals, none a known magnet or with a U, 83 quadrupole couplings lay typically 10% from the measured ones, but small ones can be far off, and in four salts with nearly degenerate d orbitals Fe's Mössbauer splittings were mostly 1.6 to 3 times too large."}, "notes": ["The gradients are for atoms at rest. Vzz is the tensor's principal value of largest size. A coupling is the size of eQVzz/h, for the isotope's tabulated quadrupole moment Q (Stone, IAEA, INDC(NDS)-0833, 2021). A site's number counts its element's sites in the structure's order.", "The gradients are those of the magnetic state, whose order, uneven filling of the orbitals or slight distortion can give a site a gradient or an asymmetry that the structure's symmetry forbids. Where it makes a site's atoms differ, the largest is given. An NQR line leaves out the hyperfine field of that order, which would split it.", "The remaining notes are on the crystal's structure and ground state.", "In our tests on oxides, the gap in r²SCAN with a U missed measured ones by 0.5 eV on average, and was about as often too wide as too narrow.", "r²SCAN+U can choose the wrong magnetic order, or give one to a crystal that really has none."], "caution": "The crystal's structure or ground state is in some doubt; see the notes after the results.", "structure": {"cell": {"a": 5.716, "c": 8.041}, "sites": [["Cs", "1a", 0, 0, 0], ["V", "1b", 0, 0, 0.5], ["Mo", "2d", "1/3", "2/3", 0.2863], ["O", "2d", "1/3", "2/3", 0.072], ["O", "6i", 0.1625, 0.8375, 0.3554]], "relaxed_in": "r²SCAN+U (U = 1 eV on V and 2.7 eV on Mo)", "starting_structure": "a measured one from the Crystallography Open Database"}, "values": {"sites": {"Cs": {"Vzz_1e21_V_per_m2": -3.19, "asymmetry": 0.01, "isotope": "133Cs", "quadrupole_coupling_size_MHz": 0.265, "highest_NQR_line_MHz": 0.057}, "V": {"Vzz_1e21_V_per_m2": 7.85, "asymmetry": 0.08, "Vzz_axis": "along c", "isotope": "51V", "quadrupole_coupling_size_MHz": 9.88, "highest_NQR_line_MHz": 2.11}, "Mo": {"Vzz_1e21_V_per_m2": 3.02, "asymmetry": 0.09, "isotope": "95Mo", "quadrupole_coupling_size_MHz": 1.61, "highest_NQR_line_MHz": 0.482}, "O1": {"Vzz_1e21_V_per_m2": 0.95, "asymmetry": 0.01, "isotope": "17O", "quadrupole_coupling_size_MHz": 0.586, "highest_NQR_line_MHz": 0.176}, "O2": {"Vzz_1e21_V_per_m2": 3.71, "asymmetry": 0.2, "isotope": "17O", "quadrupole_coupling_size_MHz": 2.3, "highest_NQR_line_MHz": 0.684}}}, "ground_state": {"method": "r²SCAN+U", "program": "dft", "energy_above_hull_meV_per_atom": 5, "magnetic_order": "antiferromagnetic"}, "notes_on_the_results": {"notes": ["By Löwdin's projections, V's d orbitals hold 3.16 electrons, and dxy + dx²−y² − (dxz + dyz)/2 − dz² is +0.54, with z along the axis of Vzz. These counts move charge from anions to cations, so they compare only between sites with like neighbours, and to about 0.03 electron. A positive imbalance makes Vzz more positive, but uneven p orbitals, which aren't counted, often outweigh it.", "The remaining notes are on the crystal's structure and ground state.", "The electrons with a U may settle in several states, and this is the lowest that a search found in this cell."]}, "run_times": {"this_property": ["r²SCAN+U single point with electric field gradients (24 atoms, 96 k-points, spin-polarised): 30 s on 16 vCPUs (AMD EPYC).", "r²SCAN+U single point (24 atoms, 96 k-points, spin-polarised): 43 s on 16 vCPUs (AMD EPYC).", "Together these used 19 vCPU-minutes."]}}